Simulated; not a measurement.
{"formula": "Sr2VO4", "space_group": "P2_1/c", "property": "magnetic ground state among collinear orders", "method": {"name": "r²SCAN+U (U = 1 eV on V)", "program": "dft", "known_error": "On oxides and halides with a U in our tests, it told rightly whether a magnet has a net moment or is an antiferromagnet in 158 of 184, missed measured ordered moments by 0.3 μB on average, and gave an order to 10 of 11 that really have none. Its competing phases and elements may have used one too. Put on one zero, their energies agreed within 0.13 meV per atom in nine of ten, but about one magnetic run in fifty ended in another state."}, "notes": ["The moments are spins alone, and a site's is that within a sphere whose radius is about 0.4 of its atom's shortest bond.", "A U can give moments to a compound with one d electron that really has none, as it does the metal SrVO₃, and VO₂, whose ions really pair."], "caution": "Some of these results are doubtful; see the notes after them.", "structure": {"cell": {"a": 5.978, "b": 7.307, "c": 10.887, "beta": 116.88}, "sites": [["Sr", "4e", 0.012, 0.0061, 0.2996], ["Sr", "4e", 0.2965, 0.6536, 0.568], ["V", "4e", 0.3513, 0.218, 0.5835], ["O", "4e", 0.1404, 0.1641, 0.1332], ["O", "4e", 0.2694, 0.5148, 0.0719], ["O", "4e", 0.2783, 0.1619, 0.9249], ["O", "4e", 0.3159, 0.7398, 0.814]], "relaxed_in": "r²SCAN+U (U = 1 eV on V)", "starting_structure": "a guess, made by putting other elements into another crystal's structure, and relaxing or resizing it with learned potentials"}, "values": {"magnetic_order": "antiferromagnetic", "kind_of_order_is_decided_in_this_method": false, "net_moment_μB_per_formula_unit": 0.0, "site_moments_μB": {"V": [0.69, -0.69]}, "list_of_orders": [{"order": "spins opposed in all of the V–V pairs at 4.42 Å, half at 4.88 Å and all at 4.92 Å", "energy_meV_per_magnetic_atom": -0.2}, {"order": "the ground state's order (spins opposed in all of the V–V pairs at 4.42 Å, none at 4.88 Å and all at 4.92 Å)", "energy_meV_per_magnetic_atom": -0.2}, {"order": "spins opposed in all of the V–V pairs at 4.42 Å, all at 4.88 Å and all at 4.92 Å", "energy_meV_per_magnetic_atom": -0.1}, {"order": "parallel spins", "energy_meV_per_magnetic_atom": 0}]}, "ground_state": {"method": "r²SCAN+U", "program": "dft", "energy_above_hull_meV_per_atom": 20}, "notes_on_the_results": {"notes": ["By their coarse meshes of k-points, the list's energies can be several meV off.", "The lowest orders that were compared lie within 1 meV per magnetic atom of each other, so in this method the crystal would order only below about 10 K, if at all, unless other pairs of spins couple more strongly.", "Another structure of this formula, a measured one (COD 1008477) in space group I4/mmm, lies 20 meV per atom below the crystal.", "The magnetic order is undecided, since the lowest states are too close to rank with confidence. One of them has a net moment of 1.0 μB per formula unit, and the values are for another. Spins are opposed in all of the V–V pairs at 4.42 Å and in none at 4.88 Å. The spins form alternating (1 0 −1) layers, 3.0 Å apart.", "This is the lowest state found from 14 collinear starts. The list's distances and energies, per V, are from rougher runs with fewer k-points, on the structure relaxed from parallel spins. With the full k-points, and relaxed only where that promised a gain, this state lies 0.2 meV per V below parallel spins. Relaxing this order promised next to no gain, so its structure is the one to which the parallel start relaxed. The gap depends on the order: in r²SCAN+U and on the same k-points, another state, with a net moment of 1.0 μB per formula unit, has a gap that is 0.17 eV narrower. The list leaves out further states, from 0.0 up.", "The electrons with a U may settle in several states, and this is the lowest that a search found in this cell."]}}